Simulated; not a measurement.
{"formula": "ZnV3O8", "space_group": "Iba2", "property": "electronic permittivity and Born charges", "method": {"name": "HSE06 perturbation theory, with the ions held, on the structure from r²SCAN+U (U = 1 eV on V), in its magnetic order", "program": "dft", "known_error": "In our tests of HSE06 on 15 magnetic insulators, beside four in which it gave no value or didn't finish, the electronic permittivity was typically 6% from the measured one, and no crystal's mean error was much over 10%, except in two compounds of Eu, whose values were 20 and 51% too high."}, "notes": ["The indices and the reflectance, at normal incidence, hold well below the gap and above the vibrations, and the polarisability is by Clausius and Mossotti's relation. A single permittivity is a mean over directions, and the single index and the reflectance follow from the mean electronic permittivity. The principal indices are listed lowest first, and the birefringence is their spread.", "Tensors have x along a and y in the plane of a and b, and a Born tensor is that of the atom at its site's listed position, with a row for each direction of the field. An element's sites are numbered in the structure's order.", "The structure's stability wasn't tested in HSE06.", "The remaining notes are on the crystal's structure and ground state.", "r²SCAN+U can choose the wrong magnetic order, or give one to a crystal that really has none.", "A U can give moments to a compound with one d electron that really has none, as it does the metal SrVO₃, and VO₂, whose ions really pair."], "caution": "The crystal's structure or ground state is in some doubt; see the notes after the results.", "values": {"electronic_permittivity": 4.35, "refractive_index": 2.09, "principal_refractive_indices": [2.082, 2.086, 2.09], "birefringence": 0.008, "reflectance_below_the_gap": 0.124, "electronic_polarisability_Å3_per_formula_unit": 18.6, "electronic_permittivity_tensor": [[4.33, 0, 0], [0, 4.37, 0], [0, 0, 4.35]], "born_charges_e": [{"site": "Zn", "mean": 2.81, "tensor": [[3.02, -0.16, 0.04], [-0.45, 2.5, -0.02], [0.15, 0.09, 2.92]]}, {"site": "V1", "mean": 4.56, "tensor": [[4.44, -0.17, 0.03], [0.26, 4.79, 0.32], [-0.25, -0.03, 4.46]]}, {"site": "V2", "mean": 4.71, "tensor": [[5.18, -0.81, -0.29], [-1.09, 4.08, 0.2], [-0.53, -0.21, 4.86]]}, {"site": "V3", "mean": 4.67, "tensor": [[4.25, 0.88, -0.18], [1.01, 5.34, 0.3], [0.15, 0.61, 4.42]]}, {"site": "O1", "mean": -1.66, "tensor": [[-2.94, -0.3, 0.58], [-0.03, -0.98, 0.07], [0.32, 0.1, -1.06]]}, {"site": "O2", "mean": -2.43, "tensor": [[-2.55, 0.88, -0.05], [0.64, -4.27, 0.06], [-0.06, 0.09, -0.47]]}, {"site": "O3", "mean": -2.11, "tensor": [[-2.79, 1.72, -0.42], [1.71, -2.12, 0.41], [-0.45, 0.51, -1.43]]}, {"site": "O4", "mean": -2.19, "tensor": [[-1.76, 0.37, 1.18], [0.39, -1.7, -1.21], [1.44, -1.12, -3.13]]}, {"site": "O5", "mean": -2.16, "tensor": [[-2.42, -0.07, -1.22], [-0.05, -1.31, 0.37], [-1.58, 0.43, -2.76]]}, {"site": "O6", "mean": -2.08, "tensor": [[-1.38, 0.61, 1.09], [0.72, -1.62, -1.59], [1.28, -1.64, -3.24]]}, {"site": "O7", "mean": -2.48, "tensor": [[-2.02, 1.41, 0.53], [1.55, -3.36, -0.59], [0.63, -0.78, -2.05]]}, {"site": "O8", "mean": -1.64, "tensor": [[-1.03, 0.16, -0.48], [0.3, -1.35, 1.12], [-0.79, 1.14, -2.52]]}]}, "structure": {"cell": {"a": 9.831, "b": 14.295, "c": 8.417}, "sites": [["Zn", "8c", 0.1723, 0.1561, 0], ["V", "8c", 0.0561, 0.298, 0.6943], ["V", "8c", 0.1591, 0.1505, 0.3836], ["V", "8c", 0.1677, 0.4777, 0.1891], ["O", "8c", 0.0105, 0.1103, 0.4357], ["O", "8c", 0.018, 0.4203, 0.6838], ["O", "8c", 0.0876, 0.2334, 0.2044], ["O", "8c", 0.1449, 0.2624, 0.5316], ["O", "8c", 0.1509, 0.2732, 0.8566], ["O", "8c", 0.2277, 0.4229, 0.0293], ["O", "8c", 0.2247, 0.0814, 0.1997], ["O", "8c", 0.2173, 0.4199, 0.3454]], "relaxed_in": "r²SCAN+U (U = 1 eV on V)", "starting_structure": "a measured one from the Crystallography Open Database"}, "ground_state": {"method": "r²SCAN+U", "program": "dft", "energy_above_hull_meV_per_atom": 0, "magnetic_order": "ferromagnetic", "kind_of_order_is_decided_in_this_method": false}, "notes_on_the_results": {"notes": ["The remaining notes are on the crystal's structure and ground state.", "The magnetic order is undecided, since the lowest states are too close to rank with confidence.", "The gap depends on the order: in r²SCAN+U and on the same k-points, another state, with opposed spins and no net moment, has a gap that is 0.06 eV wider."]}, "run_times": {"this_property": ["HSE06 single point (48 atoms, 16 k-points, spin-polarised): 18 min on 16 vCPUs (AMD EPYC).", "HSE06 DFPT permittivity and Born charges with their ground state (48 atoms, 16 k-points, spin-polarised): 98 min on 32 vCPUs (AMD EPYC).", "Together these used 57 vCPU-hours."]}}